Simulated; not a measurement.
{"formula": "Mg14ZnAlO16", "space_group": "Pmmm", "property": "electric field gradients and quadrupole couplings", "method": {"name": "r²SCAN", "program": "dft", "known_error": "In our tests on 74 crystals, 83 quadrupole couplings of various elements lay typically 10% from the measured ones, and within 25% four times in five, though small ones can be far off."}, "notes": ["The gradients are for atoms at rest. Vzz is the tensor's principal value of largest size. A coupling is the size of eQVzz/h, for the isotope's tabulated quadrupole moment Q (Stone, IAEA, INDC(NDS)-0833, 2021). A site's number counts its element's sites in the structure's order."], "caution": "Some of these results are doubtful; see the notes after them.", "structure": {"cell": {"a": 4.202, "b": 8.471, "c": 8.507}, "sites": [["Mg", "1a", 0, 0, 0], ["Mg", "1c", 0, 0, 0.5], ["Mg", "2o", 0.5, 0.2493, 0], ["Mg", "2p", 0.5, 0.2496, 0.5], ["Mg", "2s", 0.5, 0, 0.2488], ["Mg", "2t", 0.5, 0.5, 0.2483], ["Mg", "4u", 0, 0.25, 0.2472], ["Zn", "1e", 0, 0.5, 0], ["Al", "1g", 0, 0.5, 0.5], ["O", "1b", 0.5, 0, 0], ["O", "1d", 0.5, 0, 0.5], ["O", "1f", 0.5, 0.5, 0], ["O", "1h", 0.5, 0.5, 0.5], ["O", "2m", 0, 0.2344, 0], ["O", "2n", 0, 0.2628, 0.5], ["O", "2q", 0, 0, 0.257], ["O", "2r", 0, 0.5, 0.2854], ["O", "4v", 0.5, 0.2508, 0.2515]], "relaxed_in": "r²SCAN", "starting_structure": "a calculated one from the Alexandria database"}, "values": {"sites": {"Mg1": {"Vzz_1e21_V_per_m2": -2.28, "asymmetry": 0.71, "isotope": "25Mg", "quadrupole_coupling_size_MHz": 11.0, "highest_NQR_line_MHz": 3.05}, "Mg2": {"Vzz_1e21_V_per_m2": 1.94, "asymmetry": 0.48, "isotope": "25Mg", "quadrupole_coupling_size_MHz": 9.34, "highest_NQR_line_MHz": 2.69}, "Mg3": {"Vzz_1e21_V_per_m2": 0.44, "asymmetry": 0.7, "isotope": "25Mg", "quadrupole_coupling_size_MHz": 2.11, "highest_NQR_line_MHz": 0.587}, "Mg4": {"Vzz_1e21_V_per_m2": 0.2, "asymmetry": 0.88, "isotope": "25Mg", "quadrupole_coupling_size_MHz": 0.944, "highest_NQR_line_MHz": 0.255}, "Mg5": {"Vzz_1e21_V_per_m2": -0.29, "asymmetry": 0.08, "isotope": "25Mg", "quadrupole_coupling_size_MHz": 1.41, "highest_NQR_line_MHz": 0.422}, "Mg6": {"Vzz_1e21_V_per_m2": -0.33, "asymmetry": 0.7, "isotope": "25Mg", "quadrupole_coupling_size_MHz": 1.58, "highest_NQR_line_MHz": 0.441}, "Mg7": {"Vzz_1e21_V_per_m2": 0.55, "asymmetry": 0.42, "isotope": "25Mg", "quadrupole_coupling_size_MHz": 2.65, "highest_NQR_line_MHz": 0.769}, "Zn": {"Vzz_1e21_V_per_m2": 7.4, "asymmetry": 0.72, "isotope": "67Zn", "quadrupole_coupling_size_MHz": 21.8, "highest_NQR_line_MHz": 6.05}, "Al": {"Vzz_1e21_V_per_m2": -4.58, "asymmetry": 0.52, "Vzz_axis": "along c (towards a neighbouring O)", "isotope": "27Al", "quadrupole_coupling_size_MHz": 16.2, "highest_NQR_line_MHz": 4.65}, "O1": {"Vzz_1e21_V_per_m2": 1.05, "asymmetry": 0.13, "isotope": "17O", "quadrupole_coupling_size_MHz": 0.648, "highest_NQR_line_MHz": 0.194}, "O2": {"Vzz_1e21_V_per_m2": -0.64, "asymmetry": 0.52, "isotope": "17O", "quadrupole_coupling_size_MHz": 0.398, "highest_NQR_line_MHz": 0.114}, "O3": {"Vzz_1e21_V_per_m2": 5.0, "asymmetry": 0.26, "isotope": "17O", "quadrupole_coupling_size_MHz": 3.1, "highest_NQR_line_MHz": 0.916}, "O4": {"Vzz_1e21_V_per_m2": 3.91, "asymmetry": 0.34, "isotope": "17O", "quadrupole_coupling_size_MHz": 2.42, "highest_NQR_line_MHz": 0.711}, "O5": {"Vzz_1e21_V_per_m2": 0.83, "asymmetry": 0.09, "isotope": "17O", "quadrupole_coupling_size_MHz": 0.513, "highest_NQR_line_MHz": 0.154}, "O6": {"Vzz_1e21_V_per_m2": 2.49, "asymmetry": 0.5, "isotope": "17O", "quadrupole_coupling_size_MHz": 1.54, "highest_NQR_line_MHz": 0.443}, "O7": {"Vzz_1e21_V_per_m2": 0.1, "asymmetry": 0.62, "isotope": "17O", "quadrupole_coupling_size_MHz": 0.064, "highest_NQR_line_MHz": 0.018}, "O8": {"Vzz_1e21_V_per_m2": 1.94, "asymmetry": 0.19, "isotope": "17O", "quadrupole_coupling_size_MHz": 1.2, "highest_NQR_line_MHz": 0.358}, "O9": {"Vzz_1e21_V_per_m2": 0.17, "asymmetry": 0.49, "isotope": "17O", "quadrupole_coupling_size_MHz": 0.106, "highest_NQR_line_MHz": 0.03}}}, "ground_state": {"method": "r²SCAN", "program": "dft", "energy_above_hull_meV_per_atom": 110, "magnetic_order": "none"}, "notes_on_the_results": {"notes": ["By Löwdin's projections, Al's p orbital along the axis of Vzz holds 0.50 electrons, and the two across it 0.48 each on average. These counts move charge from anions to cations, so they compare only between sites with like neighbours, and to about 0.03 electron. In our tests an imbalance of under 0.2 electron followed the gradient poorly.", "At Mg1, Mg2, Mg3, Mg4, Mg5, Mg6, Mg7, Zn, O1, O2, O3, O4, O5, O6, O7, O8 and O9, a coarser mesh of k-points may change the gradient by up to a quarter, or by 0.04 × 10²¹ V/m² where it is small.", "Where the asymmetry is near 1, Vzz's sign and axis say little.", "The remaining notes are on the crystal's structure and ground state.", "Learned potentials relaxed some other structures of this formula and put them higher, and DFT didn't calculate them, so one may still be lower.", "The ground state's Fermi level lies about 1.3 eV above a gap of about 3.8 eV, with 1 electron between them for every 32 atoms."]}, "run_times": {"this_property": ["r²SCAN single point with electric field gradients, 2 runs (32 atoms): 13 s (192 k-points) and 19 s (350 k-points) on 16 vCPUs (AMD EPYC).", "r²SCAN single point (32 atoms, 720 k-points): 49 s on 16 vCPUs (AMD EPYC).", "Together these used 22 vCPU-minutes."]}}